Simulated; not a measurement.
{"formula": "MgFe2SnO6", "space_group": "R3", "property": "Bader charges", "method": {"name": "r²SCAN+U (U = 2.5 eV on Fe), with Bader's analysis of the density", "program": "our DFT code", "known_error": "In our tests on over 100 crystals, our DFT code's and VASP's mean charges of an element differed by 0.01 e in the median, and by about 0.3 e at most, in perchlorates, where our DFT code's match a calculation with all the electrons."}, "notes": ["A Bader charge is not an oxidation state: in a salt it's usually smaller, and in an alloy it also counts how the atoms share the space.", "Our own script averages the atoms' charges, and gives any maximum of the density on a bond between two like atoms of a non-metal or metalloid to those atoms.", "The values leave out spin–orbit coupling.", "The remaining notes are on the crystal's structure and ground state.", "In our tests on oxides, the gap in r²SCAN with a U missed measured ones by 0.5 eV on average, and was about as often too wide as too narrow.", "r²SCAN+U can choose the wrong magnetic order, or give one to a crystal that really has none."], "values": {"mean_charges_e": {"Mg": 1.76, "Fe": 1.91, "Sn": 2.54, "O": -1.35}, "mean_basin_volumes_Å3": {"Mg": 4.7, "Fe": 7.8, "Sn": 10.0, "O": 12.8}}, "structure": {"cell": {"a": 5.162, "c": 13.922}, "sites": [["Mg", "3a", 0, 0, 0], ["Fe", "3a", 0, 0, 0.2113], ["Fe", "3a", 0, 0, 0.7095], ["Sn", "3a", 0, 0, 0.5016], ["O", "9b", 0.034, 0.3579, 0.7722], ["O", "9b", 0.0405, 0.6811, 0.2716]], "relaxed_in": "r²SCAN+U (U = 2.5 eV on Fe)", "starting_structure": "a calculated one from the Alexandria database"}, "ground_state": {"method": "r²SCAN+U", "program": "our DFT code", "energy_above_hull_meV_per_atom": 36, "magnetic_order": "ferrimagnetic"}, "notes_on_the_results": {"notes": ["The remaining notes are on the crystal's structure and ground state.", "Its opposed Fe moments are equal, as in an antiferromagnet, and it counts as ferrimagnetic only because no symmetry relates their sites."]}, "run_times": {"this_property": ["Our DFT code, r²SCAN+U single point with Bader charges (10 atoms, 7×7×7 k-mesh, spin-polarised): 46 s on 4 vCPUs (AMD EPYC)."]}}